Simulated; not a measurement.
{"formula": "C18H13N5", "space_group": "P-1", "property": "refractive index and optical absorption", "method": {"name": "r²SCAN+rVV10 by independent particles, moved to HSE06's gap, without excitons, local fields, phonons or spin–orbit coupling", "program": "dft", "known_error": "In our tests on three crystals of molecules or rare-gas atoms the refractive index was 6 to 9% too high, partly because their relaxed cells are denser than the measured ones."}, "notes": ["Local fields, which are strong in a molecule or a molecular ion, would lower the index most along its bonds, and can halve the birefringence.", "The onsets rest on HSE06's gap, which is too narrow in such crystals, and leave out excitons, which lower a real edge and so take back much of that error, or reverse it. In our two tests, that gap lay 0.3 and 0.4 eV above the measured edge of absorption.", "Coordinates of k are in the reciprocal axes of the conventional cell."], "caution": "The crystal's structure or ground state is in some doubt; see the notes after the results.", "structure": {"cell": {"a": 7.183, "b": 7.982, "c": 13.147, "alpha": 74.28, "beta": 88.42, "gamma": 80.87}, "sites": [["C", "2i", -0.0046, 0.1262, 0.2487], ["C", "2i", 0.0004, 0.4369, 0.2324], ["C", "2i", 0.0389, 0.2921, 0.191], ["C", "2i", 0.0371, 0.9786, 0.2068], ["C", "2i", 0.0806, 0.5833, 0.6683], ["C", "2i", 0.0872, 0.8928, 0.6525], ["C", "2i", 0.121, 0.4366, 0.6254], ["C", "2i", 0.1248, 0.7484, 0.6109], ["C", "2i", 0.1226, 0.3112, 0.0901], ["C", "2i", 0.2096, 0.7679, 0.5103], ["C", "2i", 0.3211, 0.7873, 0.9619], ["C", "2i", 0.3913, 0.4007, 0.3573], ["C", "2i", 0.402, 0.059, 0.8417], ["C", "2i", 0.4011, 0.2188, 0.3809], ["C", "2i", 0.4581, 0.7848, 0.7891], ["C", "2i", 0.4525, 0.4898, 0.259], ["C", "2i", 0.474, 0.5998, 0.8136], ["C", "2i", 0.4737, 0.1266, 0.3094], ["H", "2i", 0.0333, 0.5641, 0.1884], ["H", "2i", 0.1222, 1.0196, 0.6093], ["H", "2i", 0.2241, 0.8788, 0.9938], ["H", "2i", 0.25, 0.677, 0.9605], ["H", "2i", 0.3171, 0.1143, 0.8982], ["H", "2i", 0.3358, 0.472, 0.4135], ["H", "2i", 0.3525, 0.147, 0.4566], ["H", "2i", 0.3578, 0.1399, 0.7626], ["H", "2i", 0.4276, 0.526, 0.889], ["H", "2i", 0.444, 0.7363, 1.0152], ["H", "2i", 0.4402, 0.6322, 0.2383], ["H", "2i", 0.4492, 0.9329, 0.1463], ["H", "2i", 0.477, 0.9855, 0.3306], ["N", "2i", 0.0735, 0.8584, 0.1726], ["N", "2i", 0.1547, 0.3173, 0.5903], ["N", "2i", 0.1881, 0.3257, 0.0074], ["N", "2i", 0.2756, 0.7842, 0.4277], ["N", "2i", 0.3724, 0.8784, 0.8563]], "relaxed_in": "r²SCAN+rVV10", "starting_structure": "a measured one from the Crystallography Open Database"}, "values": {"refractive_index_at_long_wavelengths": 1.93, "electronic_permittivity": 3.74, "refractive_index_at_589_nm": 1.91, "refractive_index_at_589_nm_by_polarisation": {"at 18° from a": 1.42, "at 41° from b": 1.93, "at 32° from c": 2.28}, "birefringence_at_long_wavelengths": 0.465, "birefringence_at_589_nm": 0.862, "abbe_number": null, "onset_of_direct_absorption_at_1_per_μm_eV": 1.48, "onset_above_band_gap_eV": 0.0, "onset_of_direct_absorption_at_10_per_μm_eV": 3.68, "direct_absorption_at_589_nm_per_μm": 0, "efficiency_of_an_ideal_solar_cell_0.5_μm_thick_by_direct_absorption_percent": 19.4}, "ground_state": {"method": "r²SCAN+rVV10", "program": "dft", "energy_above_hull_meV_per_atom": 294, "magnetic_order": "none"}, "notes_on_the_results": {"notes": ["Every transition is moved up by 0.61 eV, which makes the least direct gap 1.48 eV, as in HSE06. That is also its band gap.", "The transition across r²SCAN+rVV10's least direct gap, at the zone-boundary point k = (0.5, 0, −0.5), is weak: its Kane energy 2|p|²/m is 0.07 eV, as a mean over polarisations. The first transition at that point whose mean Kane energy is 1 eV or more lies 2.61 eV higher.", "Some polarisation reaches 1 per μm at 1.48 eV, and each has done so by 3.07 eV. But they don't all reach it at once until 3.83 eV.", "Up to 8 eV, the mean ε₂, smoothed by 0.1 eV, has 6 peaks, of which the lowest in energy and the most prominent are 1.5 at 1.6 eV, 5.6 at 4.2 eV, 4.3 at 5.1 eV and 1.8 at 6.2 eV.", "The mean index rises by 0.3690 from 656 to 486 nm, for an Abbe number of 2.5, which doesn't count, since the crystal absorbs at or near those wavelengths.", "Sunlight (AM1.5G) offers 29.5 mA/cm² above the band gap of 1.48 eV, of which a film 500 nm thick on a mirror, with no reflection at its front, absorbs 17.9. With only the radiative loss of a perfect absorber with that gap, a film's efficiency would be 19.4%.", "The remaining notes are on the crystal's structure and ground state.", "In our tests on crystals of molecules, so narrow a gap in r²SCAN+rVV10 was typically 25 to 40% narrower than HSE06's, which may itself be too narrow."]}, "run_times": {"this_property": ["HSE06 single point with band energies (72 atoms, 12 k-points, bands at 6 k-points): 62 s on 32 vCPUs (Intel Xeon).", "r²SCAN+rVV10 single point with independent-particle optics (72 atoms, 60 k-points, 284 bands, k·p interpolation between the k-points): 1.8 min on 16 vCPUs (Intel Xeon).", "r²SCAN+rVV10 single point with independent-particle optics (72 atoms, 60 k-points, 1 k-point for the optics, 86 empty bands): 72 s on 16 vCPUs (Intel Xeon).", "Together these used 82 vCPU-minutes."]}}